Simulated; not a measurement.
{"formula": "Zr3NiIr2Al3", "space_group": "P-62m", "property": "optical response and colour of a metal", "method": {"name": "r²SCAN", "program": "dft", "known_error": "In our tests on 21 metals, its reflectance near 633 nm missed the measured one by 4 percentage points in the median, but by 19 to 28 in copper, TiN and AuAl₂, and in an earlier test by 38 in VN."}, "notes": ["The spectrum is that of independent particles, without local fields or spin–orbit coupling. The free electrons' damping isn't calculated, but taken as 0.1 eV. The transitions between bands are smeared by 0.1 eV, and their lifetimes, which would smooth peaks and dips, are left out.", "A reflectance is a flat surface's at normal incidence, and the colour is that of its mirror reflection in daylight. They and ε are means over polarisations. The film is free-standing and has that mean ε, and the sunlight is AM1.5G. The sphere is far smaller than the wavelength, and a value for a range is a mean over photon energy. The dip is the lowest clear local minimum from 390 to 750 nm, and its place is only rough.", "The lowest plasmon is taken as the first energy at which ε₁ rises through zero with an ε₂ under 2, or under 5 if that zero is sharp. The strongest peak of energy loss can lie far higher. Over 8 eV ε₁ often grazes zero, so the plasmon can be many eV wide, and another zero could have counted. Its energy hasn't been tested against measurement."], "structure": {"cell": {"a": 7.117, "c": 3.452}, "sites": [["Zr", "3f", 0.404, 0, 0], ["Ni", "1a", 0, 0, 0], ["Ir", "2d", "1/3", "2/3", 0.5], ["Al", "3g", 0.7535, 0, 0.5]], "relaxed_in": "r²SCAN", "starting_structure": "a calculated one from the Open Quantum Materials Database"}, "values": {"unscreened_plasma_energy_of_free_electrons_eV": 3.58, "least_unscreened_plasma_energy_over_polarisations_eV": 1.72, "polarisation_of_plasmon_and_onset": "along c", "lowest_plasmon_eV": 16.78, "interband_onset_eV": null, "reflectance_percent": {"450 nm": 51, "550 nm": 57, "633 nm": 54, "650 nm": 54}, "permittivity_at_633_nm": {"ε1": 4.0, "ε2": 23}, "dip_in_reflectance": {"wavelength_nm": 610, "reflectance_percent": 53}, "interband_ε2": {"0.5 eV": 48, "0.75 eV": 25, "1 eV": 26, "1.25 eV": 30, "1.5 eV": 38, "2 eV": 23, "3 eV": 17, "5 eV": 10}, "colour_CIELAB": {"L*": 79, "a*": -5, "b*": 3, "C*": 6}, "sunlight_absorbed_by_an_opaque_piece_percent": 42, "daylight_through_a_10_nm_film_percent": 17, "width_of_hyperbolic_range_eV": 0.0, "absorption_of_a_small_sphere_in_water_um2_per_um3": {"400 to 700 nm": 12, "700 to 1350 nm": 4.1}, "mean_interband_ε2_from_800_to_2500_nm": 32}, "ground_state": {"method": "r²SCAN", "program": "dft", "energy_above_hull_meV_per_atom": 12, "magnetic_order": "none"}, "notes_on_the_results": {"notes": ["The free electrons' plasma energy is 3.58 eV (1.7 across c and 5.7 along c). The plasmon is given for light polarised along c, where the crystal conducts best. That polarisation's ε₁ first rises through zero at 1.21 eV, but with an ε₂ of 22 that is too damped to count as a plasmon. The lowest zero that is sharp, or has little loss, is the plasmon at 16.78 eV.", "Up to 8 eV, the mean ε₂ of the transitions between bands has a local peak of 41 at 1.4 eV. For light polarised along c, the ε₂ of the transitions between bands is already over 1 at 0.3 eV, the lowest energy that is looked at, so no onset is given. A clear window, in which it stays under 1 just above the plasmon, is looked for only where the plasmon lies under 5 eV.", "The absorption of a small sphere of it in water has no strong, clear peak between 0.5 and 5 eV, but rises to 52 μm² per μm³ by 5 eV. The sphere's plasmon needs ε₁ near −3.5 and a small ε₂.", "From 0.3 eV, the lowest energy that is looked at, to 1.20 eV, ε₁ is negative for one polarisation and positive for another, and that is the widest of several such stretches. But to count as hyperbolic it has to be larger in size than ε₂ in both, and no such range is 0.05 eV wide. Within that stretch it comes nearest at 0.44 eV, where ε is 35 + 45i across c and −152 + 98i along c."]}, "run_times": {"this_property": ["r²SCAN single point with independent-particle optics (9 atoms, 468 k-points, 127 bands, k·p interpolation between the k-points): 1.9 min on 4 vCPUs (AMD EPYC)."]}}